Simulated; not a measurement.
{"formula": "Y2Ni3RhGe4", "space_group": "P-4m2", "property": "electric field gradients and quadrupole couplings", "method": {"name": "r²SCAN", "program": "our DFT code", "known_error": "In our tests on 74 crystals, none a known magnet or with a U, 83 quadrupole couplings lay typically 10% from the measured ones, but small ones can be far off, and in four salts with nearly degenerate d orbitals Fe's Mössbauer splittings were mostly 1.6 to 3 times too large."}, "notes": ["The gradients are for atoms at rest. Vzz is the tensor's principal value of largest size. A coupling is the size of eQVzz/h, for the isotope's tabulated quadrupole moment Q (Stone, IAEA, INDC(NDS)-0833, 2021). A site's number counts its element's sites in the structure's order.", "The gradients are those of the magnetic state, whose order, uneven filling of the orbitals or slight distortion can give a site a gradient or an asymmetry that the structure's symmetry forbids. Where it makes a site's atoms differ, the largest is given. An NQR line leaves out the hyperfine field of that order, which would split it."], "caution": "Some of these results are doubtful; see the notes after them.", "structure": {"cell": {"a": 4.056, "c": 9.793}, "sites": [["Y", "2g", 0, 0.5, 0.2561], ["Ni", "1a", 0, 0, 0], ["Ni", "2g", 0, 0.5, 0.6237], ["Rh", "1b", 0.5, 0.5, 0], ["Ge", "1c", 0.5, 0.5, 0.5], ["Ge", "1d", 0, 0, 0.5], ["Ge", "2g", 0, 0.5, 0.8615]], "relaxed_in": "r²SCAN", "starting_structure": "a calculated one from the Alexandria database"}, "values": {"sites": {"Y": {"Vzz_1e21_V_per_m2": 1.58, "asymmetry": 0.53}, "Ni1": {"Vzz_1e21_V_per_m2": -1.52, "asymmetry": 0.0, "isotope": "61Ni", "quadrupole_coupling_size_MHz": 5.95, "highest_NQR_line_MHz": 2.98}, "Ni2": {"Vzz_1e21_V_per_m2": -1.18, "asymmetry": 0.18, "isotope": "61Ni", "quadrupole_coupling_size_MHz": 4.63, "highest_NQR_line_MHz": 2.32}, "Rh": {"Vzz_1e21_V_per_m2": -2.94, "asymmetry": 0.0}, "Ge1": {"Vzz_1e21_V_per_m2": -8.78, "asymmetry": 0.0, "Vzz_axis": "along c", "isotope": "73Ge", "quadrupole_coupling_size_MHz": 41.6, "highest_NQR_line_MHz": 6.93}, "Ge2": {"Vzz_1e21_V_per_m2": -8.76, "asymmetry": 0.0, "Vzz_axis": "along c", "isotope": "73Ge", "quadrupole_coupling_size_MHz": 41.5, "highest_NQR_line_MHz": 6.92}, "Ge3": {"Vzz_1e21_V_per_m2": 2.95, "asymmetry": 0.43, "Vzz_axis": "at right angles to c", "isotope": "73Ge", "quadrupole_coupling_size_MHz": 14.0, "highest_NQR_line_MHz": 2.3}}}, "ground_state": {"method": "r²SCAN", "program": "our DFT code", "energy_above_hull_meV_per_atom": 7, "magnetic_order": "antiferromagnetic", "kind_of_order_is_decided_in_this_method": false}, "notes_on_the_results": {"notes": ["By Löwdin's projections, Ge1's p orbital along the axis of Vzz holds 1.17 electrons, and the two across it 0.94 each on average; Ge2's p orbital along the axis of Vzz holds 1.17 electrons, and the two across it 0.94 each on average; Ge3's p orbital along the axis of Vzz holds 1.07 electrons, and the two across it 1.05 each on average. These counts move charge from anions to cations, so they compare only between sites with like neighbours, and to about 0.03 electron. In our tests such counts followed large changes of a gradient, but not always those of about 10%.", "The gradient at Ni1 and Ni2 is less sure than the known error says. In our repeats of gradients over 0.3 × 10²¹ V/m² that passed our other checks, our DFT code's and VASP's sizes differed by over a quarter at 17 of 48 sites of Ni and 12 of 44 of Ir, against 4% of all others.", "At Y, Ni1, Ni2 and Rh, a coarser mesh of k-points may change the gradient by up to a quarter, or by 0.04 × 10²¹ V/m² where it is small.", "The remaining notes are on the crystal's structure and ground state.", "The magnetic order is undecided, since the lowest states are too close to rank with confidence. DFT often gives a metal weak moments that the real one lacks, so this one's may not be real."]}, "run_times": {"this_property": ["Our DFT code, r²SCAN single point with electric field gradients, 2 runs (20 atoms, spin-polarised): 89 s (294 k-points) and 3.6 min (576 k-points) on 16 vCPUs (AMD EPYC).", "Our DFT code, r²SCAN single point (20 atoms, 288 k-points, spin-polarised): 2.2 min on 16 vCPUs (AMD EPYC).", "Together these used 2.0 vCPU-hours."]}}